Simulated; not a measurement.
{"formula": "AgCuCdSiS4", "space_group": "I-4", "property": "point defect", "of": {"defect": "Sr on Ag's site"}, "method": {"name": "r²SCAN supercell at one k-point, searched from several starting structures in PBEsol, corrected for its size, and set against HSE06's band edges", "program": "VASP 6.6.1, with our DFT code for the band edges and the permittivity, and pydefect 0.10.1 for the correction", "known_error": "Twenty donors' levels were 0.15 eV from measured ones on average, but the seven deeper than 0.1 eV were 0.4 off and the worst 1.4; formation energies were 0.5 eV off for Schottky and Frenkel pairs, nearly all in halides, and a like calculation of neutral oxygen vacancies was 0.8 eV off."}, "notes": ["Charges from +1 to −1 were calculated, in a supercell of 48 atoms whose images lie 10.3 Å apart. There, at one mean-value k-point, away from Γ, VASP relaxed ten defect structures with PBEsol, and then, with r²SCAN, the best at each charge that the defect held. A relaxation stops, often at its first step in the second functional, once it is predicted to gain under 4 meV more in the first or 8 meV in the second, and that gain is counted. One that runs out of steps may have up to 50 meV left. The size correction (after Kumagai and Oba) uses a static permittivity of 8.5 to 9.9 by axis.", "Only the nearest neighbours are listed, so longer bonds may be left out.", "The remaining notes are on the crystal's structure and ground state.", "r²SCAN puts Cu's and Ag's filled d levels too high, so such a compound's gap is typically 0.6 to 1.1 eV too narrow, and can close."], "caution": "Some of these results are doubtful; see the notes after them.", "values": {"stable_charges": null, "transition_levels": null, "formation_energy_with_fermi_level_at_valence_band_top_eV": null, "formation_energy_with_fermi_level_in_mid_gap_eV": null}, "structure": {"cell": {"a": 5.555, "c": 10.663}, "sites": [["Ag", "2a", 0, 0, 0], ["Cu", "2b", 0, 0, 0.5], ["Cd", "2c", 0, 0.5, 0.25], ["Si", "2d", 0, 0.5, 0.75], ["S", "8g", 0.1992, 0.2644, 0.6291]], "relaxed_in": "r²SCAN", "starting_structure": "a calculated one from the Open Quantum Materials Database"}, "ground_state": {"method": "r²SCAN", "program": "our DFT code", "energy_above_hull_meV_per_atom": 11, "magnetic_order": "none"}, "notes_on_the_results": {"notes": ["The band edges are HSE06's, by our DFT code, 2.1 eV apart. Aligned by the mean electrostatic potential, HSE06's valence-band top lies 0.68 eV below r²SCAN's, and its conduction-band bottom 0.17 eV above r²SCAN's, whose gap is 1.27 eV with the supercell's settings. Unless it is said below, a deep level stays put while those edges move, so its depth changes by that edge's shift.", "The defect's levels aren't settled, since at a charge of −1 the whole cell rearranged. Started from the same rearrangement, the perfect supercell gains nothing that matters in PBEsol, so the rearrangement is the defect's own, and reaches too far for this cell.", "The study goes on without counting those runs of the defect, so none of the numbers below is settled. That leaves no calculated state at a charge of −1, though one there may be stable. It may lie far lower, so any formation energy below may be far too high, and any charge beyond those that were calculated is a guess. As the Fermi level rises through the gap, the defect's charge goes from +1 to 0. (+1/0) is shallow: no deeper state of its electron was found, and a hydrogen-like model with a calculated band mass of 0.22 free-electron masses binds it by roughly 0.034 eV.", "At a charge of +1, it has 4 S at 2.77 Å, where Ag had 4 S at 2.53 Å.", "Formation energy, not settled: 1.89 eV with the Fermi level in mid-gap (0.84 eV at the valence-band top and 2.92 eV at the conduction-band bottom), under the conditions of growth that favour the defect most, with chemical potentials, counted from the elements at 0 K, of −4.68 eV for Sr and 0.00 eV for Ag, in equilibrium with elemental Ag, solid Ag₂CdSiS₄ (structure by analogy) and solid SrCdSiS₄ from our own calculations. These energies put the crystal 11 meV per atom above its competing phases of other formulas, which is within the functional's error, so it is taken as level with them, which narrows the chemical potentials' range or fixes them.", "At a charge of −1 the extra electrons spread widely from each of the search's usual starting structures that settled in PBEsol, whose conduction band lies too low. So three distorted starting structures were relaxed again at a k-point where that band lies 0.45 eV higher. The lowest structure that kept those electrons localised was relaxed in r²SCAN at the usual k-point, but gave no such state there. A DX centre isn't ruled out.", "These further numbers aren't settled. A state at a charge of −1 isn't counted, since the whole cell rearranged. If it is counted, then by r²SCAN's own states, at +1 and −1, the uncounted state at a charge of −1 misses being stable by 0.37 eV."]}, "run_times": {"this_property": ["Our DFT code, r²SCAN single point (8 atoms, 4×4×4 k-mesh): 8 s on 4 vCPUs (AMD EPYC).", "Our DFT code, HSE06 single point with band energies (8 atoms, 5×5×5 k-mesh, bands at 1 k-point): 57 s on 16 vCPUs (AMD EPYC).", "Our DFT code, r²SCAN single point with band energies (8 atoms, 128 k-points, bands at 4 k-points): 10 s on 4 vCPUs (AMD EPYC).", "Our DFT code, r²SCAN DFPT Γ-point phonons, permittivity and Born charges with their ground state (8 atoms, 128 k-points, further k-points of its own for the field's response): 43 s on 16 vCPUs (AMD EPYC).", "pydefect, finite-size charge corrections, 10 runs: 2 to 3 s each on 4 vCPUs (AMD EPYC), summing to 26 s.", "Its runs, timed or not, include those on the perfect crystal, and any on an element, but not those behind its hull of competing phases."]}}